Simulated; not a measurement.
{"material": "amorphous La₆₆Hf₁₇Zr₁₇ oxide", "family": "amorphous high-κ oxides", "design": {"base": "La", "second": "Zr", "second_percent": 17, "third": "Hf", "third_percent": 17, "fourth": null, "fourth_percent": 0, "nitrogen": 0}, "nominal_atomic_percent": {"Hf": 6.37, "La": 24.72, "O": 62.55, "Zr": 6.37}, "method": "The learned potential PET-MAD-S 1.6 cooled 6 melts of about 99 atoms (starting temperature 3800 to 4400 K) at 83 to 270 K/ps, with its pressure corrected to DFT's, to 45% of their starting temperature, and then to 300 K in a few ps. r²SCAN+rVV10 then relaxed each glass's atoms and volume at 0 K. Springs kept the hot anions from pairing. So fast a quench leaves more disorder than a real glass has, and the composition may really crystallise or unmix. VASP then calculated the cells in r²SCAN+rVV10 at one k-point, without spin. A cell counts as relaxed if no force is over 0.15 eV/Å. A learned potential proposes how the ions follow a strain or a field, and directions in which it slides are pinned. That can leave one cell's modulus a fifth too high. The moduli are Voigt's averages, an upper bound. Neighbours are counted within 1.32 times the cation's usual distance to its three nearest anions, and their means are over the cations. The mean bond length averages each kind of bond's median. The formation energy is from the elements' crystals and molecules, whose runs had their own cutoff and k-meshes, with no correction. The electrons' responses are plain r²SCAN's. The spectrum is of independent electrons on a finer mesh, with the empty bands raised by HSE06's shift. Tauc's line is fitted where α is 30,000 to 200,000 per cm, and no gap is given where it ends well below the cells' lowest transitions. The index is at 633 nm, from ε∞ in a finite field, with that spectrum's dispersion.", "check_against_measurements": {"summary": "Against measurements on dense films and bulk glasses of oxides and oxynitrides, this method's mean error, and its root-mean-square error in a change, were: density 1% low and 5% (45 cases); Young's modulus 18% low and 21% (29 cases); index 1% high and 3% (34 cases); dielectric constant κ 3% low and 37% (76 cases); Tauc gap 13% low and 23% (31 cases, and 1 with no value). Over amorphous materials of all sorts, they were 1% high and 2% for 50 bond lengths, and 1% high and 13% for 53 coordination numbers. No formation energy or thermal conductivity was compared.", "properties": {"density": {"bar": "met", "least_change_taken_as_resolved": "12%"}, "Young's modulus": {"bar": "missed, with an error in a change of 21% (23% among films), against a bar of 11% and 64% for predicting no change", "least_change_taken_as_resolved": "26%"}, "refractive index": {"bar": "missed, with an error in a change of 4.1% among films, against a bar of 3.5% and 19% for predicting no change", "least_change_taken_as_resolved": "7%"}, "dielectric constant κ": {"bar": "missed, with an error in a change of 37% (45% among films), against a bar of 15% and 90% for predicting no change", "least_change_taken_as_resolved": "57%"}, "Tauc gap": {"bar": "missed, with an error in a change of 23%, against a bar of 9% and 39% for predicting no change", "least_change_taken_as_resolved": "26%"}, "mean bond length": {"bar": "missed, with an error in a change of 2.7% among films, against a bar of 2% and 22% for predicting no change", "least_change_taken_as_resolved": "4%"}, "mean coordination number": {"bar": "missed, with an error in a change of 13% (15% among films), against a bar of 10% and 69% for predicting no change", "least_change_taken_as_resolved": "17%"}}}, "known_limit": "In the comparison with measurements, five of nine films with much La or Zr had a calculated κ of 1.6 to 1.8 times the measured one, though two of LaLuO₃ had a third too little. So a rise in κ that comes from adding either may not be real.", "density_g_per_cm3": {"mean": 6.662, "standard_error": 0.032, "cells": 6}, "youngs_modulus_gpa": {"mean": 96.538, "standard_error": 4.227, "cells": 6}, "refractive_index": {"mean": 2.091, "standard_error": 0.005, "cells": 4}, "static_dielectric_constant": {"mean": 25.016, "standard_error": 0.439, "cells": 4}, "tauc_gap_ev": {"mean": 5.162, "standard_error": 0.042, "cells": 4}, "mean_coordination": {"mean": 6.595, "standard_error": 0.036, "cells": 6}, "mean_bond_length_angstrom": {"mean": 2.365, "standard_error": 0.004, "cells": 6}, "formation_energy_ev_per_atom": {"mean": -3.725, "standard_error": 0.007, "cells": 6}, "reuss_lower_bound_on_youngs_modulus_gpa": 84.74, "neighbours": {"Hf": {"O": {"number": 5.842, "median_distance_angstrom": 2.076}}, "La": {"O": {"number": 6.986, "median_distance_angstrom": 2.487}}, "O": {"Hf": {"number": 0.598, "median_distance_angstrom": 2.076}, "La": {"number": 2.749, "median_distance_angstrom": 2.487}, "Zr": {"number": 0.598, "median_distance_angstrom": 2.095}}, "Zr": {"O": {"number": 5.842, "median_distance_angstrom": 2.095}}}, "spectrum": {"note": "Near and below the gap it includes the defect states that so fast a quench leaves.", "photon_energy_ev": [4.2, 4.7, 5.2, 5.7, 6.2, 6.7, 7.2, 7.7, 8.2], "epsilon_2": [0.0, 0.002, 0.06, 0.451, 1.591, 3.434, 4.92, 5.179, 4.967]}, "notes_on_the_results": {"remarks": ["2 of the 6 melts showed Bragg peaks at first, and ended amorphous only when cooled again, faster.", "HSE06's highest filled and lowest empty levels at Γ, which may be a defect's, lie 4.73, 4.69, 5.16, 5.13 eV apart in the cells. It puts the six levels on each side of the gap 1.09 eV further apart, on average, than r²SCAN does.", "Tauc's line is fitted to the cells' mean r²SCAN spectrum of independent electrons, raised by that much, where α is 30,000 to 200,000 cm⁻¹. α first reaches 10,000 cm⁻¹ at 5.30 eV and 100,000 cm⁻¹ at 5.95 eV.", "The cells' own indices are 2.105, 2.083, 2.092, 2.082, and those cells' mean density is 6.642 g/cm³."]}, "run_times": ["melt and quench on the learned potential PET-MAD-S 1.6 (with VASP's single points, to correct its pressure), 6 runs (96 to 104 atoms): 6,926 to 13,780 s each on 4 vCPUs (AMD EPYC).", "r²SCAN+rVV10 relaxation in VASP, 6 runs (96 to 104 atoms): 772 to 5,467 s each on 16 vCPUs (AMD EPYC, Intel Xeon).", "r²SCAN response to a field in VASP, 4 runs (96 to 104 atoms): 3,864 to 5,807 s each on 16 vCPUs (AMD EPYC).", "r²SCAN+rVV10 force constants in VASP, 4 runs (96 to 104 atoms): 1,505 to 2,125 s each on 16 vCPUs (AMD EPYC).", "r²SCAN+rVV10 elastic constants in VASP, 6 runs (96 to 104 atoms): 1,849 to 4,396 s each on 16 vCPUs (AMD EPYC, Intel Xeon).", "HSE06 levels in VASP, 4 runs (96 to 104 atoms): 381 to 630 s each on 16 vCPUs (AMD EPYC, Intel Xeon).", "r²SCAN optical spectrum in VASP, 4 runs (96 to 104 atoms): 928 to 1,881 s each on 16 vCPUs (AMD EPYC, Intel Xeon)."]}